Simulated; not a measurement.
{"formula": "Fe3Sn2", "space_group": "R-3m", "property": "relaxed structure and formation energy", "method": {"name": "r²SCAN", "program": "dft", "known_error": "On magnetic metals in our tests, it missed measured formation enthalpies by 0.08 eV per atom and volumes by 2% on average."}, "notes": ["A learned potential took the relaxation's first steps, and DFT finished it. No distortion of lower symmetry was looked for, except any that an order of spins or orbitals brings, so the crystal may be unstable against one.", "The values with spin–orbit coupling rest on a further run, with no atom moved and the spins started along c. All the others leave it out.", "The hull is built from a list of measured and predicted phases of these elements, in the same method. Most of those were relaxed by a learned potential and then loosely by DFT, which in a few left the potential's cell as it was.", "In our tests the cohesive energies of 22 transition metals missed by 0.4 eV per atom on average, and a compound carries its elements' errors in proportion.", "The states at the Fermi level are averaged over about 0.1 eV.", "A label such as Sn1 counts that element's sites, in the structure's order.", "The formation energy is relative to ferromagnetic bcc Fe and grey Sn.", "r²SCAN puts the magnetic metals Cr, Fe and Co too low in energy beside many of their compounds, so one that has been made can seem unstable, most of all where that element is among its competing phases. In our tests, the formation energies of CoSb, Co₂P, Zr₂Co, HfCo₂, FeGe, FeSi and Cr₃Si lay about 0.1 to 0.2 eV per atom above measured ones, but those of Pt's alloys with Cr or Fe (CrPt₃, FePt, FePt₃ and Fe₃Pt) lay about as far below. r²SCAN puts grey tin, the reference for Sn, about 0.1 eV per atom too far below white tin, the metal (against the real difference in Mehl et al., arXiv:2010.07168). So a metal's formation energy can be about 0.1 eV too high for each Sn atom, as our fit to measured intermetallics also finds, with a wide scatter. That changes its energy above the hull only where elemental Sn is a competing phase.", "r²SCAN can give a metal moments that are too large, or that the real one lacks, and can choose the wrong order."], "caution": "Some of these results are doubtful; see the notes after them.", "values": {"formation_energy_eV_per_atom": 0.07, "energy_above_hull_meV_per_atom": 70, "cohesive_energy_eV_per_atom": 4.03, "band_gap_eV": 0.0, "states_at_fermi_level_per_eV_per_atom": 0.53, "unenhanced_sommerfeld_coefficient_mJ_per_K2_per_mol_of_atoms": 1.26, "density_g_per_cm3": 8.21, "volume_Å3_per_atom": 16.38, "magnetic_order": "ferromagnetic", "kind_of_order_is_decided_in_this_method": true, "net_moment_μB_per_formula_unit": 7.32, "formation_energy_with_spin_orbit_eV_per_atom": 0.071, "band_gap_with_spin_orbit_eV": 0.0, "states_at_fermi_level_with_spin_orbit_per_eV_per_atom": 0.54, "dimensions_of_bonding": 3, "is_polar": false, "nearest_neighbours_Å": {"Fe–Fe": 2.55, "Fe–Sn": 2.67}, "neighbours": {"Fe": "6 Fe (2 at 2.55, 2 at 2.58 and 2 at 2.77 Å) and 5 Sn at 2.67 to 2.81 Å", "Sn1": "9 Fe (6 at 2.67 and 3 at 2.81 Å)", "Sn2": "6 Fe (3 at 2.73 and 3 at 2.76 Å) and 3 Sn at 3.08 Å"}, "lowest_mixture_of_other_formulas": [{"formula": "Fe", "share_of_atoms": 0.6}, {"formula": "Sn", "share_of_atoms": 0.4}], "energy_above_that_mixture_meV_per_atom": 70}, "measured": ["The measured magnetic order is ferromagnetic, by magnetic force microscopy, on a single crystal (Xie et al., Advanced Science, 2024).", "The measured net moment is about 5.91 μB per formula unit, at 5 K (quoted by Li et al., arXiv:2002.09872, 2020).", "Another published value of the net moment is about 6.3 μB per formula unit, at 5 K, by magnetometry, on a single crystal (Wang et al., arXiv:1610.04970, 2016).", "The measured Curie temperature is 662.4 K, by inelastic neutron scattering, on a polycrystal (Dally et al., Crystals, 2021).", "The measured direction of the moments is in the basal plane, at 2 K, by magnetometry, on a single crystal (Prodan et al., arXiv:2502.03239, 2025).", "The measured spin-wave stiffness is 231 meV Å², extrapolated to 0 K from 480 K and above, by small-angle inelastic neutron scattering (Dally et al., Crystals, 2021).", "A real order can be non-collinear, or repeat over a longer distance than any of the few arrangements that are calculated.", "A measured moment includes the orbital part, which a calculation without spin–orbit coupling leaves out.", "Measured: net moment 1.26 μB/atom (roughly, at 5 K, by magnetometry, on a single crystal).", "Measured: net moment 1.18 μB/atom (roughly, at 5 K)."], "structure": {"cell": {"a": 5.326, "c": 20.006}, "sites": [["Fe", "18h", 0.1598, 0.8402, 0.4469], ["Sn", "6c", 0, 0, 0.1043], ["Sn", "6c", 0, 0, 0.3303]], "relaxed_in": "r²SCAN", "before_relaxation": {"source": "a calculated one from the Materials Project", "space_group": "R-3m", "cell": {"a": 5.327, "c": 20.003}, "sites": [["Fe", "18h", 0.1595, 0.8405, 0.4469], ["Sn", "6c", 0, 0, 0.1046], ["Sn", "6c", 0, 0, 0.3303]]}}, "notes_on_the_results": {"notes": ["Learned potentials relaxed some other structures of this formula and put them higher, and DFT didn't calculate them, so one may still be lower. The nearest is in space group Pnma, and is estimated to lie about 25 meV per atom higher.", "The relaxed crystal is itself among the listed phases, one from the Materials Project, and the Materials Project or the COD lists a sample in its space group."]}, "run_times": {"relaxation_and_ground_state": ["r²SCAN single point, 6 runs (10 atoms): from 12 s (320 k-points, light settings) to 64 s (320 k-points, spin-polarised, light settings) on 4 vCPUs, summing to 4.0 min.", "r²SCAN single point, 11 runs (spin-polarised): from 13 s (20 atoms, 169 k-points, light settings) to 72 s (20 atoms, 196 k-points, light settings) on 16 vCPUs, summing to 6.8 min.", "r²SCAN relaxation, 4 runs (spin-polarised): from 46 s (20 atoms, 121 k-points, 5 steps) to 9.2 min (20 atoms, 120 k-points, 12 steps) on 16 vCPUs, summing to 19 min.", "r²SCAN single point with band energies (10 atoms, 784 k-points, bands at 165 k-points, spin-polarised): 75 s on 16 vCPUs (Intel Xeon).", "r²SCAN single point with density of states (10 atoms, 196 k-points, 1,568-point k-mesh for the density of states, spin-polarised): 15 s on 16 vCPUs (AMD EPYC).", "r²SCAN+SOC single point with density of states (10 atoms, 196 k-points, 1,568-point k-mesh for the density of states): 2.0 min on 16 vCPUs (AMD EPYC).", "Together these used 8.0 vCPU-hours."]}}